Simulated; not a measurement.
{"formula": "Ag4Sb3S8", "space_group": "R-3m", "property": "electric field gradients and quadrupole couplings", "method": {"name": "r²SCAN", "program": "dft", "known_error": "In our tests on 74 crystals, 83 quadrupole couplings of various elements lay typically 10% from the measured ones, and within 25% four times in five, though small ones can be far off."}, "notes": ["The gradients are for atoms at rest. Vzz is the tensor's principal value of largest size. A coupling is the size of eQVzz/h, for the isotope's tabulated quadrupole moment Q (Stone, IAEA, INDC(NDS)-0833, 2021). A site's number counts its element's sites in the structure's order.", "Spin–orbit coupling is left out, which can move the gradients at and beside Sb. In our tests it moved some heavy elements' by next to nothing, and Bi's in Bi₂Se₃ by over half."], "caution": "Some of these results are doubtful; see the notes after them.", "structure": {"cell": {"a": 7.645, "c": 20.037}, "sites": [["Ag", "3a", 0, 0, 0], ["Ag", "3b", 0, 0, 0.5], ["Ag", "6c", 0, 0, 0.363], ["Sb", "9d", 0.5, 0, 0.5], ["S", "6c", 0, 0, 0.2428], ["S", "18h", 0.1587, 0.8413, 0.0874]], "relaxed_in": "r²SCAN", "starting_structure": "a calculated one from the Alexandria database"}, "values": {"sites": {"Ag1": {"Vzz_1e21_V_per_m2": -0.88, "asymmetry": 0.0}, "Ag2": {"Vzz_1e21_V_per_m2": -2.1, "asymmetry": 0.0}, "Ag3": {"Vzz_1e21_V_per_m2": -5.5, "asymmetry": 0.0}, "Sb": {"Vzz_1e21_V_per_m2": 4.58, "asymmetry": 0.06, "Vzz_axis": "at 15° to its shortest bond (to S)", "isotope": "121Sb", "quadrupole_coupling_size_MHz": 60.1, "highest_NQR_line_MHz": 18.0}, "S1": {"Vzz_1e21_V_per_m2": 1.79, "asymmetry": 0.0, "isotope": "33S", "quadrupole_coupling_size_MHz": 3.01, "highest_NQR_line_MHz": 1.5}, "S2": {"Vzz_1e21_V_per_m2": -4.17, "asymmetry": 0.86, "isotope": "33S", "quadrupole_coupling_size_MHz": 7.0, "highest_NQR_line_MHz": 3.9}}}, "ground_state": {"method": "r²SCAN", "program": "dft", "energy_above_hull_meV_per_atom": 106, "magnetic_order": "none"}, "notes_on_the_results": {"notes": ["Among the atoms of Sb, Vzz lies along 3 different directions.", "By Löwdin's projections, Sb's p orbital along the axis of Vzz holds 0.75 electrons, and the two across it 0.79 each on average. These counts move charge from anions to cations, so they compare only between sites with like neighbours, and to about 0.03 electron. In our tests an imbalance of under 0.2 electron followed the gradient poorly.", "At Ag1, Ag2, Ag3, S1 and S2, a coarser mesh of k-points may change the gradient by up to a quarter, or by 0.04 × 10²¹ V/m² where it is small.", "Where the asymmetry is near 1, Vzz's sign and axis say little."]}, "run_times": {"this_property": ["r²SCAN single point with electric field gradients, 2 runs (15 atoms): 9 s (320 k-points) and 30 s (700 k-points) on 16 vCPUs (Intel Xeon).", "r²SCAN single point (15 atoms, 320 k-points): 26 s on 16 vCPUs (Intel Xeon).", "Together these used 17 vCPU-minutes."]}}